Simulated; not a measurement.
{"formula": "Co4Ni8Rh", "space_group": "C2/m", "property": "plasma frequency and Fermi velocity", "method": {"name": "r²SCAN", "program": "The DFT code and BoltzTraP2 26.3.1", "known_error": "In our tests on 28 metals, its plasma frequencies missed the measured ones by 13% in the median and were mostly too high, most of all in the magnets Fe and FeSn, at 1.7 and 2.6 times the measured."}, "notes": ["BoltzTraP2 interpolated the bands from 8588 irreducible k-points. The sums over the Fermi surface are at 300 K, without spin–orbit coupling. The plasma frequency is Drude's, unscreened. All electrons are taken to have one mean free path λ, which isn't calculated. Correlations that make electrons heavier are left out.", "These are the figures of the magnetic order that is given, and can change much with that order.", "The remaining notes are on the crystal's structure and ground state.", "r²SCAN puts the magnetic metals Cr, Fe and Co too low in energy beside many of their compounds, so one that has been made can seem unstable, most of all where that element is among its competing phases.", "r²SCAN can give a metal moments that are too large, or that the real one lacks, and can choose the wrong order."], "caution": "The crystal's structure or ground state is in some doubt; see the notes after the results.", "structure": {"cell": {"a": 7.916, "b": 3.471, "c": 10.355, "beta": 94.21}, "sites": [["Co", "4i", 0.1565, 0, 0.5368], ["Co", "4i", 0.3845, 0, 0.8399], ["Ni", "4i", 0.0806, 0, 0.7649], ["Ni", "4i", 0.2294, 0, 0.3115], ["Ni", "4i", 0.3047, 0, 0.0817], ["Ni", "4i", 0.4624, 0, 0.6139], ["Rh", "2a", 0, 0, 0]], "relaxed_in": "r²SCAN", "starting_structure": "a calculated one from the Alexandria database"}, "values": {"plasma_frequency_eV": 5.16, "rms_fermi_velocity_1e5_m_per_s": 3.63, "resistivity_times_mean_free_path_1e-16_ohm_m2": 9.92, "lowest_plasma_frequency_eV": 4.94, "highest_plasma_frequency_eV": 5.46, "resistivity_times_mean_free_path_along_best_axis_1e-16_ohm_m2": 8.95, "resistivity_times_mean_free_path_along_worst_axis_1e-16_ohm_m2": 11.8, "spin_polarisation_of_current_percent": 69}, "ground_state": {"method": "r²SCAN", "program": "dft", "energy_above_hull_meV_per_atom": 24, "magnetic_order": "ferromagnetic"}, "notes_on_the_results": {"notes": ["The plasma frequency is 5.46 eV at 7° from a, 5.06 along b and 4.94 at 7° from the normal to the ab plane, with a root mean square of 5.16.", "The resistivity times λ is 8.95 × 10⁻¹⁶ Ω m² at 12° from a, 9.42 along b and 11.8 at 12° from the normal to the ab plane, with a harmonic mean of 9.92.", "The mean plasma frequency is 4.74 eV for the majority spin and 2.03 eV for the minority spin, which add in squares. In these sums the two spins have 0.13 and 0.71 states per eV and atom, with root-mean-square velocities of 8.36 and 1.56 × 10⁵ m/s. With one relaxation time, the current's spin polarisation is 69%, in favour of the majority spin.", "The remaining notes are on the crystal's structure and ground state.", "The ground state leaves out spin–orbit coupling, which is strong on Rh, and can change or remove the moments, and with them the order and any gap."]}, "run_times": {"this_property": ["r²SCAN single point with band energies, 56 runs (13 atoms, 768 k-points, spin-polarised): from 39 s (bands at 148 k-points) to 2.4 min (bands at 286 k-points) on 16 vCPUs, summing to 66 min.", "BoltzTraP2, band interpolation and Boltzmann transport, 4 runs (13 atoms): from 35 s (23 bands, 148 irreducible k-points) to 2.3 min (25 bands, 3,120 irreducible k-points) on 4 vCPUs (AMD EPYC), summing to 4.4 min.", "BoltzTraP2, band interpolation and Boltzmann transport (13 atoms, 25 bands, 8,588 irreducible k-points): 4.0 min on 32 vCPUs (Intel Xeon).", "Together these used 20 vCPU-hours."]}}